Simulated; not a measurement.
{"formula": "SrAl2O4", "space_group": "P6_122", "property": "infrared spectrum", "method": {"name": "r²SCAN, from the harmonic vibrations at Γ and the Born charges", "program": "dft", "known_error": "In our tests of r²SCAN on 200 measured infrared and Raman lines of 41 crystals, half of the frequencies were within 1.6% and nine in ten within 7%, soft ones worst, but no intensity was compared with a measurement."}, "notes": ["By symmetry, the optical modes are 9A1 + 21E2, seen in Raman spectra alone; 11A2, seen in infrared spectra alone; 20E1, seen in both Raman and infrared spectra; and 11B1 + 10B2, seen in neither.", "Only a few kinds of bond are examined in naming a mode's motion, so it may also stretch others.", "The lines are at their harmonic, transverse frequencies, and a negative one is imaginary. Stability away from Γ wasn't calculated. Intensities are areas, averaged over directions and for a mole of the formula as it's written. A relative one has the largest as 100, and is null where symmetry forbids the line. Brackets give the direction of the field that is absorbed. Only the main shares of the kinetic energy are given.", "The remaining notes are on the crystal's structure and ground state.", "The gap in r²SCAN is typically 20 to 30% too narrow, by our tests."], "caution": "Some of these results are doubtful; see the notes after them.", "values": {"infrared_active_lines": 31, "strongest_line_cm-1": null, "as_calculated_for_the_unstable_structure": {"strongest_line_cm-1": 792, "its_intensity_km_per_mol": 481, "total_intensity_km_per_mol": 4186, "highest_polar_longitudinal_frequency_cm-1": 940, "lines": [{"frequency_cm-1": -59, "symmetry": "A2 (∥ c)", "relative_intensity": 10, "raman_active": false, "kinetic_energy": "O 76%, Sr 19%"}, {"frequency_cm-1": 34, "symmetry": "E1 (⊥ c)", "relative_intensity": 4, "raman_active": true, "kinetic_energy": "O 82%"}, {"frequency_cm-1": 40, "symmetry": "E2", "relative_intensity": null, "raman_active": true, "kinetic_energy": "O 43%, Sr 33%, Al 24%"}, {"frequency_cm-1": 50, "symmetry": "A2 (∥ c)", "relative_intensity": 0, "raman_active": false, "kinetic_energy": "Sr 54%, O 24%, Al 22%"}, {"frequency_cm-1": 57, "symmetry": "A1", "relative_intensity": null, "raman_active": true, "kinetic_energy": "Sr 45%, O 30%, Al 25%"}, {"frequency_cm-1": 58, "symmetry": "B2", "relative_intensity": null, "raman_active": false, "kinetic_energy": "O 53%, Sr 24%, Al 22%"}, {"frequency_cm-1": 69, "symmetry": "E2", "relative_intensity": null, "raman_active": true, "kinetic_energy": "O 50%, Sr 37%"}, {"frequency_cm-1": 79, "symmetry": "B1", "relative_intensity": null, "raman_active": false, "kinetic_energy": "Sr 69%, O 20%"}, {"frequency_cm-1": 82, "symmetry": "E1 (⊥ c)", "relative_intensity": 0, "raman_active": true, "kinetic_energy": "Sr 63%, O 22%, Al 16%"}, {"frequency_cm-1": 98, "symmetry": "E1 (⊥ c)", "relative_intensity": 5, "raman_active": true, "kinetic_energy": "Sr 57%, O 25%, Al 19%"}, {"frequency_cm-1": 110, "symmetry": "E2", "relative_intensity": null, "raman_active": true, "kinetic_energy": "Sr 84%"}, {"frequency_cm-1": 123, "symmetry": "B2", "relative_intensity": null, "raman_active": false, "kinetic_energy": "Sr 73%, O 23%"}, {"frequency_cm-1": 135, "symmetry": "A2 (∥ c)", "relative_intensity": 21, "raman_active": false, "kinetic_energy": "O 54%, Sr 35%"}, {"frequency_cm-1": 137, "symmetry": "E1 (⊥ c)", "relative_intensity": 25, "raman_active": true, "kinetic_energy": "Sr 59%, O 31%"}, {"frequency_cm-1": 142, "symmetry": "A1", "relative_intensity": null, "raman_active": true, "kinetic_energy": "Sr 47%, O 38%"}, {"frequency_cm-1": 143, "symmetry": "E2", "relative_intensity": null, "raman_active": true, "kinetic_energy": "Sr 54%, O 28%, Al 18%"}, {"frequency_cm-1": 145, "symmetry": "B1", "relative_intensity": null, "raman_active": false, "kinetic_energy": "O 37%, Sr 34%, Al 29%"}, {"frequency_cm-1": 158, "symmetry": "E2", "relative_intensity": null, "raman_active": true, "kinetic_energy": "Sr 67%, O 23%"}, {"frequency_cm-1": 163, "symmetry": "B1", "relative_intensity": null, "raman_active": false, "kinetic_energy": "Sr 89%"}, {"frequency_cm-1": 183, "symmetry": "E2", "relative_intensity": null, "raman_active": true, "kinetic_energy": "O 64%, Al 22%"}, {"frequency_cm-1": 185, "symmetry": "A2 (∥ c)", "relative_intensity": 5, "raman_active": false, "kinetic_energy": "Sr 48%, O 32%, Al 19%"}, {"frequency_cm-1": 187, "symmetry": "E1 (⊥ c)", "relative_intensity": 6, "raman_active": true, "kinetic_energy": "O 50%, Sr 27%, Al 23%"}, {"frequency_cm-1": 193, "symmetry": "E1 (⊥ c)", "relative_intensity": 24, "raman_active": true, "kinetic_energy": "O 52%, Sr 26%, Al 21%"}, {"frequency_cm-1": 205, "symmetry": "A1", "relative_intensity": null, "raman_active": true, "kinetic_energy": "O 83%"}, {"frequency_cm-1": 211, "symmetry": "B2", "relative_intensity": null, "raman_active": false, "kinetic_energy": "O 80%, Al 20%"}, {"frequency_cm-1": 226, "symmetry": "E1 (⊥ c)", "relative_intensity": 0, "raman_active": true, "kinetic_energy": "O 64%, Al 20%, Sr 16%"}, {"frequency_cm-1": 239, "symmetry": "E2", "relative_intensity": null, "raman_active": true, "kinetic_energy": "O 69%, Al 29%"}, {"frequency_cm-1": 259, "symmetry": "E2", "relative_intensity": null, "raman_active": true, "kinetic_energy": "O 72%, Al 22%"}, {"frequency_cm-1": 263, "symmetry": "B1", "relative_intensity": null, "raman_active": false, "kinetic_energy": "O 92%"}, {"frequency_cm-1": 291, "symmetry": "B1", "relative_intensity": null, "raman_active": false, "kinetic_energy": "O 54%, Al 42%"}, {"frequency_cm-1": 302, "symmetry": "B2", "relative_intensity": null, "raman_active": false, "kinetic_energy": "O 60%, Al 39%"}, {"frequency_cm-1": 304, "symmetry": "B1", "relative_intensity": null, "raman_active": false, "kinetic_energy": "O 66%, Al 34%"}, {"frequency_cm-1": 304, "symmetry": "E2", "relative_intensity": null, "raman_active": true, "kinetic_energy": "O 79%, Al 20%"}, {"frequency_cm-1": 332, "symmetry": "E1 (⊥ c)", "relative_intensity": 2, "raman_active": true, "kinetic_energy": "O 85%"}, {"frequency_cm-1": 349, "symmetry": "A1", "relative_intensity": null, "raman_active": true, "kinetic_energy": "O 87%"}, {"frequency_cm-1": 354, "symmetry": "E2", "relative_intensity": null, "raman_active": true, "kinetic_energy": "O 62%, Al 37%"}, {"frequency_cm-1": 360, "symmetry": "B2", "relative_intensity": null, "raman_active": false, "kinetic_energy": "O 79%, Al 21%"}, {"frequency_cm-1": 362, "symmetry": "A2 (∥ c)", "relative_intensity": 14, "raman_active": false, "kinetic_energy": "O 84%"}, {"frequency_cm-1": 376, "symmetry": "E1 (⊥ c)", "relative_intensity": 6, "raman_active": true, "kinetic_energy": "O 89%"}, {"frequency_cm-1": 383, "symmetry": "E2", "relative_intensity": null, "raman_active": true, "kinetic_energy": "O 82%, Al 17%"}, {"frequency_cm-1": 404, "symmetry": "E2", "relative_intensity": null, "raman_active": true, "kinetic_energy": "O 62%, Al 38%"}, {"frequency_cm-1": 404, "symmetry": "B1", "relative_intensity": null, "raman_active": false, "kinetic_energy": "O 67%, Al 33%"}, {"frequency_cm-1": 406, "symmetry": "A2 (∥ c)", "relative_intensity": 46, "raman_active": false, "kinetic_energy": "O 63%, Al 36%"}, {"frequency_cm-1": 409, "symmetry": "E1 (⊥ c)", "relative_intensity": 46, "raman_active": true, "kinetic_energy": "Al 52%, O 47%"}, {"frequency_cm-1": 426, "symmetry": "A1", "relative_intensity": null, "raman_active": true, "kinetic_energy": "Al 52%, O 48%"}, {"frequency_cm-1": 428, "symmetry": "E1 (⊥ c)", "relative_intensity": 9, "raman_active": true, "kinetic_energy": "O 79%, Al 20%"}, {"frequency_cm-1": 442, "symmetry": "B2", "relative_intensity": null, "raman_active": false, "kinetic_energy": "O 64%, Al 36%"}, {"frequency_cm-1": 445, "symmetry": "E2", "relative_intensity": null, "raman_active": true, "kinetic_energy": "O 60%, Al 40%"}, {"frequency_cm-1": 447, "symmetry": "E1 (⊥ c)", "relative_intensity": 21, "raman_active": true, "kinetic_energy": "O 52%, Al 48%"}, {"frequency_cm-1": 451, "symmetry": "A2 (∥ c)", "relative_intensity": 4, "raman_active": false, "kinetic_energy": "Al 51%, O 48%"}, {"frequency_cm-1": 464, "symmetry": "A1", "relative_intensity": null, "raman_active": true, "kinetic_energy": "O 87%"}, {"frequency_cm-1": 488, "symmetry": "E1 (⊥ c)", "relative_intensity": 1, "raman_active": true, "kinetic_energy": "O 76%, Al 24%"}, {"frequency_cm-1": 496, "symmetry": "E2", "relative_intensity": null, "raman_active": true, "kinetic_energy": "O 77%, Al 23%"}, {"frequency_cm-1": 497, "symmetry": "B1", "relative_intensity": null, "raman_active": false, "kinetic_energy": "O 77%, Al 23%"}, {"frequency_cm-1": 595, "symmetry": "E1 (⊥ c)", "relative_intensity": 31, "raman_active": true, "kinetic_energy": "Al 68%, O 32%", "motion": "stretches Al–O"}, {"frequency_cm-1": 596, "symmetry": "E2", "relative_intensity": null, "raman_active": true, "kinetic_energy": "Al 60%, O 40%"}, {"frequency_cm-1": 597, "symmetry": "A1", "relative_intensity": null, "raman_active": true, "kinetic_energy": "Al 73%, O 27%", "motion": "stretches Al–O"}, {"frequency_cm-1": 598, "symmetry": "B2", "relative_intensity": null, "raman_active": false, "kinetic_energy": "Al 57%, O 43%"}, {"frequency_cm-1": 634, "symmetry": "A1", "relative_intensity": null, "raman_active": true, "kinetic_energy": "Al 70%, O 30%", "motion": "stretches Al–O"}, {"frequency_cm-1": 636, "symmetry": "E1 (⊥ c)", "relative_intensity": 78, "raman_active": true, "kinetic_energy": "Al 71%, O 29%", "motion": "stretches Al–O"}, {"frequency_cm-1": 640, "symmetry": "E2", "relative_intensity": null, "raman_active": true, "kinetic_energy": "Al 71%, O 29%", "motion": "stretches Al–O"}, {"frequency_cm-1": 642, "symmetry": "B1", "relative_intensity": null, "raman_active": false, "kinetic_energy": "Al 71%, O 29%", "motion": "stretches Al–O"}, {"frequency_cm-1": 664, "symmetry": "A2 (∥ c)", "relative_intensity": 32, "raman_active": false, "kinetic_energy": "Al 60%, O 40%", "motion": "stretches Al–O"}, {"frequency_cm-1": 680, "symmetry": "E1 (⊥ c)", "relative_intensity": 47, "raman_active": true, "kinetic_energy": "Al 53%, O 47%", "motion": "stretches Al–O"}, {"frequency_cm-1": 684, "symmetry": "E2", "relative_intensity": null, "raman_active": true, "kinetic_energy": "Al 53%, O 47%", "motion": "stretches Al–O"}, {"frequency_cm-1": 686, "symmetry": "B2", "relative_intensity": null, "raman_active": false, "kinetic_energy": "Al 53%, O 47%", "motion": "stretches Al–O"}, {"frequency_cm-1": 766, "symmetry": "A2 (∥ c)", "relative_intensity": 53, "raman_active": false, "kinetic_energy": "O 85%", "motion": "stretches Al–O"}, {"frequency_cm-1": 792, "symmetry": "E1 (⊥ c)", "relative_intensity": 100, "raman_active": true, "kinetic_energy": "O 81%, Al 18%", "motion": "stretches Al–O"}, {"frequency_cm-1": 797, "symmetry": "B1", "relative_intensity": null, "raman_active": false, "kinetic_energy": "O 70%, Al 30%", "motion": "stretches Al–O"}, {"frequency_cm-1": 797, "symmetry": "E2", "relative_intensity": null, "raman_active": true, "kinetic_energy": "O 72%, Al 28%", "motion": "stretches Al–O"}, {"frequency_cm-1": 799, "symmetry": "E1 (⊥ c)", "relative_intensity": 89, "raman_active": true, "kinetic_energy": "O 71%, Al 29%", "motion": "stretches Al–O"}, {"frequency_cm-1": 800, "symmetry": "A1", "relative_intensity": null, "raman_active": true, "kinetic_energy": "O 71%, Al 29%", "motion": "stretches Al–O"}, {"frequency_cm-1": 801, "symmetry": "E2", "relative_intensity": null, "raman_active": true, "kinetic_energy": "O 74%, Al 26%", "motion": "stretches Al–O"}, {"frequency_cm-1": 804, "symmetry": "B2", "relative_intensity": null, "raman_active": false, "kinetic_energy": "O 73%, Al 27%", "motion": "stretches Al–O"}, {"frequency_cm-1": 854, "symmetry": "A2 (∥ c)", "relative_intensity": 54, "raman_active": false, "kinetic_energy": "O 73%, Al 27%", "motion": "stretches Al–O"}, {"frequency_cm-1": 867, "symmetry": "E1 (⊥ c)", "relative_intensity": 94, "raman_active": true, "kinetic_energy": "O 82%, Al 18%", "motion": "stretches Al–O"}, {"frequency_cm-1": 872, "symmetry": "E2", "relative_intensity": null, "raman_active": true, "kinetic_energy": "O 80%, Al 20%", "motion": "stretches Al–O"}, {"frequency_cm-1": 874, "symmetry": "A2 (∥ c)", "relative_intensity": 43, "raman_active": false, "kinetic_energy": "O 88%", "motion": "stretches Al–O"}, {"frequency_cm-1": 876, "symmetry": "B2", "relative_intensity": null, "raman_active": false, "kinetic_energy": "O 78%, Al 22%", "motion": "stretches Al–O"}, {"frequency_cm-1": 921, "symmetry": "B1", "relative_intensity": null, "raman_active": false, "kinetic_energy": "O 79%, Al 21%", "motion": "stretches Al–O"}, {"frequency_cm-1": 927, "symmetry": "E2", "relative_intensity": null, "raman_active": true, "kinetic_energy": "O 76%, Al 23%", "motion": "stretches Al–O"}, {"frequency_cm-1": 936, "symmetry": "E1 (⊥ c)", "relative_intensity": 0, "raman_active": true, "kinetic_energy": "O 73%, Al 26%", "motion": "stretches Al–O"}]}}, "structure": {"cell": {"a": 5.131, "c": 25.206}, "sites": [["Sr", "6b", -0.0018, -0.0036, 0.25], ["Al", "12c", 0.2931, 0.6427, 0.6487], ["O", "6a", 0.6616, 0, 0], ["O", "6b", 0.4201, 0.8402, 0.25], ["O", "12c", 0.0096, 0.3692, 0.1837]], "relaxed_in": "r²SCAN", "starting_structure": "a calculated one from the Alexandria database"}, "ground_state": {"method": "r²SCAN", "program": "dft", "energy_above_hull_meV_per_atom": 11, "magnetic_order": "none"}, "notes_on_the_results": {"notes": ["The second strongest line, at 867 cm⁻¹, is 94% as strong as the strongest, so a small error could make them change places. No line or strength counts as a value, since the structure is unstable.", "The Born charges, as means over directions and each element's atoms, are 2.48 for Sr, 2.48 for Al and −1.86 for O. A line's dipole needn't follow from the mean Born charges, since their principal values run from −2.43 to −1.40 for O.", "An imaginary frequency means that in r²SCAN the crystal would distort along that vibration. Moving the atoms along the vibration at 59i cm⁻¹ would lower the space group to P6_1.", "The remaining notes are on the crystal's structure and ground state.", "The crystal lies 11 meV per atom above another structure of this formula, a measured one (COD 2002284) in space group P2_1."]}, "run_times": {"this_property": ["r²SCAN DFPT Γ-point phonons, permittivity and Born charges with their ground state (42 atoms, 25 k-points, further k-points of its own for the field's response): 81 s on 16 vCPUs (AMD EPYC)."]}}